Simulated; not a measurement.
{"formula": "SrY2Sn2", "space_group": "P4/mbm", "property": "relaxed structure and formation energy", "method": {"name": "r²SCAN", "program": "dft", "known_error": "On alloys and other crystals with few anions or none in our tests, it missed measured formation enthalpies by 0.05 eV per atom and volumes by 1.5% on average. Its competing phases and elements may have used any of our builds. Put on one zero, their energies agreed within 0.13 meV per atom in nine of ten, but about one magnetic run in fifty ended in another state."}, "notes": ["The values with spin–orbit coupling rest on a further run, with no atom moved and the spins started along c. All the others leave it out.", "The hull is built from a list of measured and predicted phases of these elements, in the same method. Most of those were relaxed by a learned potential and then loosely by DFT, which in a few left the potential's cell as it was.", "In our tests the cohesive energies of 22 transition metals missed by 0.4 eV per atom on average, and a compound carries its elements' errors in proportion.", "The states at the Fermi level are averaged over about 0.1 eV.", "Our list of phases has no other structure of this formula, so none was compared.", "r²SCAN puts grey tin, the reference for Sn, about 0.1 eV per atom too far below white tin, the metal (against the real difference in Mehl et al., arXiv:2010.07168). So a metal's formation energy can be about 0.1 eV too high for each Sn atom, as our fit to measured intermetallics also finds, with a wide scatter. That changes its energy above the hull only where elemental Sn is a competing phase."], "caution": "Some of these results are doubtful; see the notes after them.", "structure": {"cell": {"a": 8.294, "c": 4.46}, "sites": [["Y", "4g", 0.1738, 0.6738, 0], ["Sr", "2b", 0, 0, 0.5], ["Sn", "4h", 0.3771, 0.8771, 0.5]], "relaxed_in": "r²SCAN", "before_relaxation": {"source": "a guess, made by putting other elements into a structure that a learned potential had relaxed, and scaling its cell", "space_group": "P4/mbm", "cell": {"a": 7.972, "c": 4.742}, "sites": [["Y", "4g", 0.1743, 0.6743, 0], ["Sr", "2b", 0, 0, 0.5], ["Sn", "4h", 0.3681, 0.8681, 0.5]]}}, "values": {"formation_energy_eV_per_atom": -0.651, "energy_above_hull_meV_per_atom": 202, "cohesive_energy_eV_per_atom": 3.96, "band_gap_eV": 0.0, "states_at_fermi_level_per_eV_per_atom": 0.56, "unenhanced_sommerfeld_coefficient_mJ_per_K2_per_mol_of_atoms": 1.32, "density_g_per_cm3": 5.44, "volume_Å3_per_atom": 30.68, "magnetic_order": "antiferromagnetic", "kind_of_order_is_decided_in_this_method": true, "net_moment_μB_per_formula_unit": 0.0, "formation_energy_with_spin_orbit_eV_per_atom": -0.653, "band_gap_with_spin_orbit_eV": 0.0, "states_at_fermi_level_with_spin_orbit_per_eV_per_atom": 0.55, "dimensions_of_bonding": 3, "is_polar": false, "nearest_neighbours_Å": {"Sn–Sn": 2.88, "Y–Sn": 3.26, "Sr–Sn": 3.29}, "neighbours": {"Y": "6 Sn (2 at 3.26 and 4 at 3.35 Å) and 4 Sr at 3.79 Å", "Sr": "4 Sn at 3.29 Å and 8 Y at 3.79 Å", "Sn": "1 Sn at 2.88 Å, 6 Y (2 at 3.26 and 4 at 3.35 Å) and 2 Sr at 3.29 Å"}, "lowest_mixture_of_other_formulas": [{"formula": "Sr2Y3Sn4", "space_group": "P2_1/c", "share_of_atoms": 0.45, "formation_energy_eV_per_atom": -0.874, "structure_is_by_analogy": true}, {"formula": "Y5Sn3", "space_group": "P6_3/mcm", "share_of_atoms": 0.4, "formation_energy_eV_per_atom": -0.866, "structure_is_from": "the Materials Project"}, {"formula": "Sr2Sn", "space_group": "Pnma", "share_of_atoms": 0.15, "formation_energy_eV_per_atom": -0.753, "structure_is_from": "the Materials Project"}], "energy_above_that_mixture_meV_per_atom": 202}, "notes_on_the_results": {"notes": ["DFT reaches this structure both by itself and after a learned potential has taken the relaxation's first steps. No distortion of lower symmetry was looked for, except any that an order of spins or orbitals brings, so the crystal may be unstable against one.", "The formation energy is relative to fcc Sr (ferromagnetic in r²SCAN, unlike the real metal; the moments lower that metal by about 8 meV per Sr atom), hcp Y (ferromagnetic in r²SCAN, unlike the real metal; the moments lower that metal by about 40 meV per Y atom) and grey Sn.", "Only some starts reach its moments, and DFT often gives such a metal moments that the real one lacks, so this one's may not be real.", "In its magnetic order, a distortion strains the crystal by up to 0.3%, which is averaged out in the structure that is given."]}, "run_times": {"relaxation_and_ground_state": ["The learned potential PET-MAD, first guess at the structure, which DFT may not use (10 atoms): 14 s on 4 vCPUs (AMD EPYC).", "r²SCAN single point, 9 runs (10 atoms): from 11 s (108 k-points, light settings) to 54 s (108 k-points, spin-polarised, light settings) on 4 vCPUs (AMD EPYC), summing to 3.4 min.", "r²SCAN single point, 3 runs (20 atoms, 54 k-points, spin-polarised, light settings): 9 to 36 s each on 16 vCPUs (AMD EPYC), summing to 57 s.", "r²SCAN relaxation, 4 runs (10 atoms): from 13 s (160 k-points, 6 steps) to 58 s (160 k-points, spin-polarised, 5 steps) on 16 vCPUs (AMD EPYC), summing to 2.9 min.", "r²SCAN relaxation (10 atoms, 48 k-points, 5 steps): 12 s on 4 vCPUs (AMD EPYC).", "r²SCAN single point with band energies (10 atoms, 300 k-points, bands at 156 k-points, spin-polarised): 57 s on 16 vCPUs (AMD EPYC).", "r²SCAN single point with density of states (10 atoms, 72 k-points, 576-point k-mesh for the density of states, spin-polarised): 47 s on 16 vCPUs (AMD EPYC).", "r²SCAN+SOC single point with density of states (10 atoms, 72 k-points, 576-point k-mesh for the density of states): 95 s on 16 vCPUs (AMD EPYC).", "Together these used 2.2 vCPU-hours."]}}